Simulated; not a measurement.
{"film": "amorphous Ga–Zn oxide (Ga:Zn = 1:2)", "defect": "one Cl in place of an O", "series": "Cl atoms in place of O in amorphous Ga–Zn oxide (Ga:Zn = 1:2), from site to site", "method": "Plane-wave PAW DFT in our DFT code, at the one k-point (¼, ¼, ¼) and at the film's own fixed lattice. r²SCAN found the structures, with the middle of a smooth cutoff at 330 eV in the searches and then at 540 eV. HSE06, DD-PBE0 and HISS are single points at those structures, at 510 eV. DD-PBE0 has 1/ε∞ = 0.302 of exact exchange, by the film's calculated ε∞, and HISS is a double range-separated hybrid. An even number of electrons was relaxed without spin, and then tested for a lower magnetic state in r²SCAN, but not in the hybrids. \"HSE06, relaxed\" is no single point, but has each structure converged again in HSE06. At each charge DFT relaxed starting structures about the site. Where a first round of those gave a form of the wanted sort, with an even number of electrons, a learned potential proposed more. The lowest form of that sort was taken, which needn't be the lowest in the cell. Where hops were searched, it then settled, step by step, into any lower minimum that it reaches with its charge kept, either over less than 0.2 eV or, if that minimum is no hop away, by a way no higher than its lowest hop. The film wasn't annealed about it. At +1 it's the ion Cl⁻ at the chosen O's site, or within 2.5 Å of it. At −1, r²SCAN searched for a form that traps two further electrons on metals, of which one lies within 4.2 Å of that site or of the ion. Where there is none, or the level (+1/−1) lies over the conduction edge, it's a shallow donor as far as this search shows, and any such trap is at most metastable. Its starts had the ion at or beside its site, so that form and level are for an ion that has had no time to diffuse away. Parting into a neutral vacancy and a distant ion is often lower, and is estimated apart, where both were calculated. That adds the vacancy's formation energy to that of the added ion that is its cell's lowest in r²SCAN, with no interaction or barrier. Charge 0 wasn't searched, since all three traps of one electron that we tested gave it to the band in a larger cell. A formation energy has the Fermi level at the same method's conduction edge, counts Cl from ½Cl₂ and O from ½O₂ at rest, and has Kumagai and Oba's correction for a charge's images. A level (q/q′) is the Fermi level at which those charges' lowest forms tie. Unless they say otherwise, levels are counted from the same method's conduction edge in the perfect cell, with its atoms at rest, so a positive one is in the band. The valence edge is that cell's highest filled level, and a level under it means that the holes would rather be in the band. Two charges' forms may lie at different places, and what is calculated from both then includes the energy of that move. The edges are from a 2×2×2 mesh through Γ. Electrons that spread over more than a quarter of the atoms are the band's, and give no value. Atoms' charges and spins, lengths and harmonic wavenumbers are r²SCAN's, the last with all but the defect's own atoms held. A free energy adds the ideal gases, those atoms' modes and an O₂'s spin states, less the chosen O's three modes for each O of the film that those atoms include or replace, and no other change in the film's vibrations or edges. To see whether the glass itself had relaxed, each of r²SCAN's forms was undone and relaxed, which can miss a gain. A form one hop away wasn't, and may include one. It's the end of a hop that was recorded, and others may end lower. In, Ga and Zn count as bonded to O, F or N within 2.65, 2.35 and 2.5 Å, and to Cl within 0.35 more. Two anions are bonded within 2.1 Å, or 2.3 with Cl. A metal's count of O leaves out an added O₂. Its bond to O is broken or made if it passes that length by 0.15 Å on both sides. Coordinates are in Å from the middle of the defect's anions, or from the O that has most of a lone hole, as are a form's distances to the chosen site and to other forms. The film's change leaves out any atom that is added or taken out, with its bonds.", "film's_making": "The film is modelled by 7 cubic, periodic and stoichiometric cells of 156 atoms, with no surface and no hydrogen of their own. A learned potential cooled each from a melt, at 30 K/ps from 1,900 to 700 K, at no pressure. Most compositions were cooled more slowly, but those like this one then tend to crystallise. 1 more of this film's cells was dropped for beginning to crystallise. r²SCAN relaxed the cells to zero pressure, though a cube keeps a shear stress of about 1 GPa, and aged them: it put a vacancy (neutral, and +2) or a proton at each O, or a hydride beside each metal atom, relaxed, undid that and relaxed again, and kept any form that was over 0.04 eV lower with no O–O or metal–metal bond. A wider search can still find lower ones. A sputtered or ALD film isn't made so, and its structure may differ.", "known_errors": "At 30 sites of ten such defects in three compositions, r²SCAN's search was repeated with up to twice the starts and other random shakes. Of their 55 forms, 51 kept their energy within 0.05 eV. The other four differed by 0.3 to 0.5 eV (20 to 35% of r²SCAN's mean gap), two each way, so a search can miss a lower form. The two that fell were among the five traps beside F or Cl, so the level (+1/−1) may well be too high, there by 0.15 eV. In cells four times as large, relaxed again in r²SCAN at the lower cutoff and with no new search, 55 formation energies moved by 0.13 eV, and 39 levels by 0.12 (root mean squares; both about 9% of that gap). Those of charged added O, of two holes and of two trapped electrons moved by up to 0.5. At the same structures, 16 r²SCAN levels differed in VASP by 0.04 eV, and 47 formation energies by 0.08 (root mean squares; 3 and 6% of that gap). At 15 sites this defect's formation energy at +1 was higher there, by 0.13 eV (9%) on average, for a reason that we haven't traced. From each method's conduction edge, 27 two-electron levels of added O, and of N, F or Cl in an O's place, lay on average 0.60 eV higher in r²SCAN than in the RPA with G₀W₀'s edge, and 0.42 higher in HSE06 (20 and 14% of G₀W₀'s gap). DD-PBE0's and HISS's differed from the RPA's by 2 and 4% of it (root mean squares).", "lab_check": "No energy or level of this defect in an amorphous film was compared with a measurement, so those and their trends with composition are unchecked. In crystals, the enthalpies of making ZnCl₂, GaCl₃ and InCl₃ from their metals' oxides and Cl₂, with O₂ given off, were compared with measured ones, at 298 K and with r²SCAN's harmonic modes. HSE06's were 0.06 eV off for each Cl (a root mean square; 25% of these small enthalpies), within our bar of 0.2 eV, r²SCAN's 28%, DD-PBE0's 24% and HISS's 9%. HSE06's changes between metals were off by 12% of the measured changes, within our bar of 50%. None has dispersion, which would lower these open crystals, so errors may cancel there. HSE06's gap of amorphous InGaZnO₄ is 21% under measured ones, and DD-PBE0's and HISS's are 8 to 9% over.", "cell": {"atoms": "Ga24 Zn48 O84", "side_Å": 12.56, "film's_density_g/cm³": 5.14}, "site": "cell 4, site 104 (Zn4), an O that was chosen at random, apart from its cell's others, though its defect then led to a lower form of the cell", "that_O_in_the_perfect_film": {"its_metals_(and_how_many_O_each_has)": "Zn at 1.92 Å (4 O), Zn at 1.93 Å (4 O), Zn at 1.96 Å (4 O), Zn at 2.10 Å (4 O)", "Bader_charge_e": -1.28, "electron's_potential_energy_over_the_mean_at_O_eV": 0.4, "atoms_within_3.5_Å_of_it_xyz": "O 0.00 0.00 0.00; Zn 0.34 -0.36 1.85; Zn 1.57 -0.43 -1.04; Zn 0.06 1.85 -0.64; Zn -2.03 0.12 0.51; O 0.94 1.12 -2.25; O -1.58 -1.32 1.83; O -1.86 2.04 0.26; O 0.03 1.35 2.68; O 1.60 -2.21 -1.78; O 3.38 0.14 -0.40; O 1.55 -1.60 2.65; Zn -0.87 2.84 1.83"}, "cell's_gap_eV": {"r²SCAN": 1.52, "HSE06": 2.75, "DD-PBE0": 3.98, "HISS": 3.65, "HSE06, relaxed": 2.77}, "calculated_static_permittivity_in_the_correction": 10.6, "charges": [{"charge": "+1", "starting_structures": "26, of which 1 went to another place or bonding", "it_is": "a chloride ion", "its_anions": [{"atom": "Cl", "its_metals_(and_how_many_O_each_has)": "Zn at 2.30 Å (3 O), Zn at 2.32 Å (3 O), Zn at 2.49 Å (3 O)", "Bader_charge_e": -0.64}], "from_the_chosen_site_Å": 0.51, "film's_change": {"furthest_move": "Zn by 1.68 Å", "move_over_0.5_Å": "3 Zn and 1 O", "bonds_broken": "2 Zn–O", "bonds_made": "3 Zn–O"}, "atoms_within_3.5_Å_xyz": "Cl 0.00 0.00 0.00; Zn 2.09 -0.27 -0.93; Zn 0.44 -0.18 2.27; Zn -2.13 0.58 1.17; O 1.57 1.30 -1.97; O -1.45 -1.01 2.23; O -1.82 2.38 0.81; O -1.33 -2.82 -0.65; O 1.96 -2.09 -1.46; Zn -1.16 -2.82 1.40; Zn 1.86 2.73 -0.65; Ga 0.42 -3.16 -1.12; O 0.27 1.53 3.04; O 0.78 -3.26 1.00", "its_own_atoms'_wavenumbers_cm⁻¹": [307, 179, 112], "formation_energy_eV": {"r²SCAN": 1.16, "HSE06": 1.56, "DD-PBE0": 2.0, "HISS": 1.85, "HSE06, relaxed": 1.57}, "of_which_the_images'_correction_in_r²SCAN_eV": 0.11, "to_add_for_a_free_energy_eV": {"against": "1 bar of Cl₂ and 0.2 bar of O₂", "100 °C": -0.06}}, {"charge": "−1", "starting_structures": "36, of which 17 shared their charge with a band, or had no bond to hold it", "it_is": "a chloride ion, with two electrons trapped near it", "its_anions": [{"atom": "Cl", "its_metals_(and_how_many_O_each_has)": "Zn at 2.30 Å (3 O), Zn at 2.52 Å (4 O)", "Bader_charge_e": -0.68}], "trapped_electrons": {"of_the_highest_filled_level": "Zn with 3 O has 24% (and gains 0.55 e), Zn with 3 O has 23% (and gains 0.52 e)", "closest_of_those_metals": "Zn–Zn at 2.38 Å, against 3.14 in the perfect film"}, "from_the_chosen_site_Å": 2.95, "film's_change": {"furthest_move": "Zn by 1.61 Å", "move_over_0.5_Å": "3 Zn and 1 O", "bonds_broken": "2 Zn–O", "bonds_made": "3 Zn–O"}, "atoms_within_3.5_Å_xyz": "Cl 0.00 0.00 0.00; Zn -0.02 0.13 2.30; Zn 1.82 0.98 -1.45; O 0.41 0.92 -2.89; O 0.16 2.07 2.43; O 3.22 0.74 -0.09; O -2.66 1.28 -1.67; O 0.49 -3.21 1.01; O -2.30 -2.54 0.31; Ga -1.17 1.80 -2.72; O -1.96 -0.39 2.85", "its_own_atoms'_wavenumbers_cm⁻¹": [243, 143, 88], "trapped_electrons'_Kohn–Sham_level_from_the_conduction_edge_eV": {"r²SCAN": -0.19, "HSE06": -0.74, "DD-PBE0": -1.73, "HISS": -1.13, "HSE06, relaxed": -0.79}, "formation_energy_eV": {"r²SCAN": 1.34, "HSE06": 1.24, "DD-PBE0": 0.8, "HISS": 1.16, "HSE06, relaxed": 1.21}, "of_which_the_images'_correction_in_r²SCAN_eV": 0.14, "to_add_for_a_free_energy_eV": {"against": "1 bar of Cl₂ and 0.2 bar of O₂"}}], "between_the_charges'_forms_in_r²SCAN_Å": {"+1 and −1": 2.5}, "levels_from_the_conduction_edge_eV": {"(+1/−1)": {"r²SCAN": 0.09, "HSE06": -0.16, "DD-PBE0": -0.6, "HISS": -0.35, "HSE06, relaxed": -0.18}}, "stablest_of_these_charges_at_the_conduction_edge,_before_any_hop": {"r²SCAN": "+1", "HSE06": "−1", "DD-PBE0": "−1", "HISS": "−1", "HSE06, relaxed": "−1"}, "those_methods_agree_on_it": false, "notes": ["Adding this defect and undoing it lowered the cell by 0.07 eV in r²SCAN, so the search began again from the lower cell, in which the chosen O may have moved, and all values are counted from that.", "At charge −1 the ion lies 3.0 Å from its site, so that form may be better seen as an added ion near a neutral vacancy.", "At charge −1, in r²SCAN, the highest filled level lies over the conduction edge or within 0.3 eV of it, so in a larger cell the band may take its electrons.", "In r²SCAN it's a shallow donor here, unless the ion can leave its site behind, and this form at −1 is at most metastable."], "note_on_the_runs": "A run of rough relaxations has up to four, with the time of all and the steps of the longest.", "run_times": ["rough r²SCAN relaxations of a search, in our DFT code, 76 runs (156 atoms): 64 to 3,098 s each on 4 vCPUs (AMD EPYC, Intel Xeon).", "relaxations with a learned potential, and not DFT, 2 runs (156 atoms): 5 to 6 s each on one shared H100.", "r²SCAN relaxation and single point, in our DFT code, 9 runs (156 atoms): 141 to 1,221 s each on 8 vCPUs (AMD EPYC, Intel Xeon).", "single points in HSE06, DD-PBE0, HISS, with the search for lower states, in our DFT code, 5 runs (156 atoms): 39 to 57 s each on one H100.", "HSE06 relaxation and single point, in our DFT code, 5 runs (156 atoms): 21 to 32 s each on one H100.", "r²SCAN force constants by finite differences, in our DFT code, 6 runs (156 atoms): 162 to 640 s each on 8 vCPUs (AMD EPYC, Intel Xeon).", "the molecule Cl₂ in each method, with its modes, in our DFT code (2 atoms): 122 s on 8 vCPUs (AMD EPYC).", "the molecule O₂ in each method, in our DFT code (2 atoms): 43 s on one H200.", "single points in r²SCAN, HSE06, DD-PBE0, HISS, with the search for lower states, in our DFT code (156 atoms): 98 s on one H100.", "single points in HSE06, with the search for lower states, in our DFT code (156 atoms): 32 s on one H100."]}